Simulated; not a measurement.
{"formula": "CaPd8Zn4", "space_group": "I4/mmm", "property": "relaxed structure and formation energy", "method": {"name": "r²SCAN", "program": "dft", "known_error": "On alloys and other crystals with few anions or none in our tests, it missed measured formation enthalpies by 0.05 eV per atom and volumes by 1.5% on average. Its competing phases and elements may have used any of our builds. Put on one zero, their energies agreed within 0.13 meV per atom in nine of ten, but about one magnetic run in fifty ended in another state."}, "notes": ["A learned potential took the relaxation's first steps, and DFT finished it. No distortion of lower symmetry was looked for, except any that an order of spins or orbitals brings, so the crystal may be unstable against one.", "The hull is built from a list of measured and predicted phases of these elements, in the same method. Most of those were relaxed by a learned potential and then loosely by DFT, which in a few left the potential's cell as it was.", "In our tests the cohesive energies of 22 transition metals missed by 0.4 eV per atom on average, and a compound carries its elements' errors in proportion.", "The states at the Fermi level are averaged over about 0.1 eV.", "A label such as Pd1 counts that element's sites, in the structure's order.", "The formation energy is relative to fcc Ca, fcc Pd (ferromagnetic in r²SCAN, unlike the real metal; the moments lower that metal by about 10 meV per Pd atom) and hcp Zn.", "Our list of phases has no other structure of this formula, so none was compared."], "values": {"formation_energy_eV_per_atom": -0.53, "energy_above_hull_meV_per_atom": 42, "cohesive_energy_eV_per_atom": 3.67, "band_gap_eV": 0.0, "states_at_fermi_level_per_eV_per_atom": 0.31, "unenhanced_sommerfeld_coefficient_mJ_per_K2_per_mol_of_atoms": 0.73, "density_g_per_cm3": 9.5, "volume_Å3_per_atom": 15.5, "magnetic_order": "none", "dimensions_of_bonding": 3, "is_polar": false, "nearest_neighbours_Å": {"Pd–Zn": 2.56, "Ca–Pd": 3.01}, "neighbours": {"Ca": "12 Pd (4 at 3.01 and 8 at 3.27 Å) and 8 Zn at 3.36 Å", "Pd1": "4 Zn at 2.68 Å, 9 Pd (5 at 2.75 to 2.83 and 4 at 3.27 Å) and 1 Ca at 3.01 Å", "Pd2": "4 Zn at 2.56 Å, 6 Pd (2 at 2.76, 2 at 2.79 and 2 at 2.83 Å) and 2 Ca at 3.27 Å [distorted icosahedron]", "Zn": "8 Pd (4 at 2.56 and 4 at 2.68 Å), 2 Zn at 2.63 Å and 2 Ca at 3.36 Å [icosahedron]"}, "lowest_mixture_of_other_formulas": [{"formula": "Pd5Zn3", "space_group": "Pbam", "share_of_atoms": 0.615, "formation_energy_eV_per_atom": -0.512, "structure_is_by_analogy": true}, {"formula": "CaPd2", "space_group": "Fd-3m", "share_of_atoms": 0.231, "formation_energy_eV_per_atom": -0.716, "structure_is_from": "the Materials Project"}, {"formula": "PdZn", "space_group": "P4/mmm", "share_of_atoms": 0.154, "formation_energy_eV_per_atom": -0.596, "structure_is_from": "the Materials Project"}], "energy_above_that_mixture_meV_per_atom": 42}, "structure": {"cell": {"a": 8.762, "c": 5.25}, "sites": [["Ca", "2a", 0, 0, 0], ["Pd", "8i", 0.343, 0, 0], ["Pd", "8j", 0.2771, 0.5, 0], ["Zn", "8f", 0.25, 0.25, 0.25]], "relaxed_in": "r²SCAN", "before_relaxation": {"source": "a calculated one from the Alexandria database", "space_group": "I4/mmm", "cell": {"a": 8.878, "c": 5.282}, "sites": [["Ca", "2a", 0, 0, 0], ["Pd", "8i", 0.344, 0, 0], ["Pd", "8j", 0.2779, 0.5, 0], ["Zn", "8f", 0.25, 0.25, 0.25]]}}, "notes_on_the_results": {"notes": ["No lower state came from starting with parallel spins."]}, "run_times": {"relaxation_and_ground_state": ["The learned potential PET-MAD, first guess at the structure, which DFT may not use (13 atoms): 10 s on 4 vCPUs (Intel Xeon).", "r²SCAN single point, 5 runs (13 atoms): from 9 s (45 k-points, spin-polarised) to 35 s (500 k-points) on 4 vCPUs, summing to 97 s.", "r²SCAN relaxation, 2 runs (13 atoms): 7 s (180 k-points, 5 steps) and 10 s (500 k-points, 4 steps) on 16 vCPUs (AMD EPYC).", "r²SCAN single point with band energies (13 atoms, 256 k-points, bands at 140 k-points): 23 s on 16 vCPUs (Intel Xeon).", "Together these used 18 vCPU-minutes."]}}